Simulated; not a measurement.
{"formula": "Ba2ZrO4", "space_group": "Pbam", "property": "relaxed structure and formation energy", "method": {"name": "r²SCAN", "program": "dft", "known_error": "On oxides and halides in our tests, it missed measured formation enthalpies by 0.07 eV per atom and volumes by 1% on average. Its competing phases and elements may have used one too. Put on one zero, their energies agreed within 0.13 meV per atom in nine of ten, but about one magnetic run in fifty ended in another state."}, "notes": ["The hull is built from a list of measured and predicted phases of these elements, in the same method. Most of those were relaxed by a learned potential and then loosely by DFT, which in a few left the potential's cell as it was.", "In our tests the cohesive energies of 22 transition metals missed by 0.4 eV per atom on average, and a compound carries its elements' errors in proportion.", "A label such as O1 counts that element's sites, in the structure's order.", "The formation energy is relative to bcc Ba, ω-Zr (lower in r²SCAN than its usual form) and O₂ molecules.", "The gap in r²SCAN is typically 20 to 30% too narrow, by our tests."], "caution": "Some of these results are doubtful; see the notes after them.", "structure": {"cell": {"a": 6.436, "b": 10.703, "c": 3.453}, "sites": [["Ba", "4g", 0.0628, 0.3228, 0], ["Zr", "2b", 0, 0, 0.5], ["O", "4g", 0.1985, 0.0474, 0], ["O", "4h", 0.1279, 0.8227, 0.5]], "relaxed_in": "r²SCAN", "before_relaxation": {"source": "a guess, made by putting other elements into a known structure and scaling its cell", "space_group": "Pbam", "cell": {"a": 6.186, "b": 10.672, "c": 3.58}, "sites": [["Ba", "4g", 0.0561, 0.3222, 0], ["Zr", "2b", 0, 0, 0.5], ["O", "4g", 0.2155, 0.0411, 0], ["O", "4h", 0.1393, 0.8136, 0.5]]}}, "values": {"formation_energy_eV_per_atom": -3.26, "energy_above_hull_meV_per_atom": 120, "cohesive_energy_eV_per_atom": 6.28, "band_gap_eV": 3.5, "gap_is_direct": false, "least_direct_gap_eV": 3.59, "density_g_per_cm3": 6.0, "volume_Å3_per_atom": 16.99, "magnetic_order": "none", "dimensions_of_bonding": 3, "is_polar": false, "nearest_neighbours_Å": {"Zr–O": 2.07, "Ba–O": 2.63}, "neighbours": {"Ba": "7 O at 2.63 to 3.07 Å", "Zr": "6 O (2 at 2.07 and 4 at 2.21 Å) [ZrO₆ octahedron, angles 77 to 103°]", "O1": "2 Zr at 2.21 Å (103° apart) and 3 Ba (1 at 2.73, 1 at 2.85 and 1 at 3.07 Å)", "O2": "1 Zr at 2.07 Å and 4 Ba at 2.63 Å"}, "shortest_distances_of_other_pairs_Å": {"Ba–Ba": 3.45, "Zr–Zr": 3.45, "Ba–Zr": 3.81}, "lowest_mixture_of_other_formulas": [{"formula": "Ba3Zr2O7", "space_group": "I4/mmm", "share_of_atoms": 0.857, "formation_energy_eV_per_atom": -3.473, "structure_is_from": "the Materials Project"}, {"formula": "BaO", "space_group": "Fm-3m", "share_of_atoms": 0.143, "formation_energy_eV_per_atom": -2.759, "structure_is_from": "the Materials Project"}], "energy_above_that_mixture_meV_per_atom": 111}, "measured": ["Measured on Ba2ZrO4 (I4/mmm): volume 17.16 Å³/atom (diffraction)."], "notes_on_the_results": {"notes": ["A learned potential took the relaxation's first steps, and DFT finished it. Its relaxation looked for no distortion of lower symmetry, except any that an order of spins or orbitals brings. A separate calculation of its harmonic phonons, in the same method, gave an imaginary mode. That may mean that the crystal would distort at 0 K. These values are for the structure as given.", "Through its 7 O, Ba shares faces with 2 Ba, edges with 3 Ba and 4 Zr, and corners with 6 Ba and 2 Zr. Through its 6 O, Zr shares edges with 8 Ba and 2 Zr, and corners with 4 Ba.", "The crystal lies 120 meV per atom above another structure of this formula, a measured one (COD 1534861) in space group I4/mmm. That structure has a formation energy of −3.380 eV per atom and 16.9 Å³ per atom, and is listed with 7 atoms in its primitive cell. On its own mesh of k-points, that structure's gap is 3.6 eV in r²SCAN.", "No moments survive from a start with parallel spins.", "The band gap is indirect, from a point near k = (0.23, 0, 0.49) to Γ. The least direct gap lies at Γ. Here k is in the reciprocal axes of the conventional cell."]}, "run_times": {"relaxation_and_ground_state": ["The learned potential PET-MAD, first guess at the structure, which DFT may not use (14 atoms): 14 s on 4 vCPUs (AMD EPYC).", "r²SCAN single point, 2 runs (14 atoms): 10 s (162 k-points) and 14 s (48 k-points, spin-polarised) on 4 vCPUs (AMD EPYC).", "r²SCAN relaxation (14 atoms, 48 k-points, 5 steps): 14 s on 4 vCPUs (AMD EPYC).", "r²SCAN single point with band energies (14 atoms, 48 k-points, bands at 79 k-points): 6 s on 16 vCPUs (AMD EPYC).", "r²SCAN single point with band energies, 2 runs (14 atoms, 48 k-points): 8 s (bands at 30 k-points) and 10 s (bands at 10 k-points) on 4 vCPUs (AMD EPYC).", "Together these used 6.3 vCPU-minutes."]}}